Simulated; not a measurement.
{"step": "the O vacancy + H₂ → 2 H on its cations", "site": "a vacancy of O", "place": "1.2 Å into the amorphous HfO₂ from interface 2, amorphous In₃GaZn₂O₈ over amorphous HfO₂", "stack": "amorphous HfO₂ on amorphous In₃GaZn₂O₈", "series": ["the reactions of one O vacancy (at O204, a vacancy of O) in a stack of amorphous HfO₂ on amorphous In₃GaZn₂O₈, by the reagent", "the step the O vacancy + H₂ → 2 H on its cations, at the O vacancy of amorphous HfO₂ in a stack of amorphous HfO₂ on amorphous In₃GaZn₂O₈, by its depth at interface 2, amorphous In₃GaZn₂O₈ over amorphous HfO₂", "the O vacancy + H₂ → 2 H on its cations, at the vacancy that O204 leaves in a stack of amorphous HfO₂ on amorphous InGa₃Zn₂O₈, and in stacks made from the same glass, by the channel's share of In among In and Ga"], "model": "The clean cell has 260 atoms and is 11.0 × 11.0 Å in the plane. It repeats 14 Å of amorphous In₃GaZn₂O₈ and 12 Å of amorphous HfO₂, with no vacuum. The periodic stack has 14 Å of amorphous In₃GaZn₂O₈ and 12 Å of amorphous HfO₂, with two abrupt interfaces and no hydrogen. Both glasses were melted and quenched together, with walls to keep their cations from mixing, on the learned potential NEP89, and then annealed on the learned potential PET-MAD, while a restraint kept the layers from polarising along the normal. This one was chosen from 8 that r²SCAN relaxed, by their energies, gaps, built-in fields and odd coordinations. It was quenched as InGaZnO₄, and In then replaced half of the Ga, evenly in depth and on the sites with more neighbours. r²SCAN aged it by keeping whichever of 812 local disturbances lowered it, and relaxed its atoms and its period at a fixed area. The glass rearranged on that replacement, with atoms moving by up to 2.3 Å, so a site may have other neighbours than in the InGaZnO₄ stack. The disorder of so small a cell leaves a built-in field of about 0.4 V/nm in the amorphous In₃GaZn₂O₈, in r²SCAN. It is one model of many possible local structures.", "method": "Plane-wave PAW DFT in our DFT code, with waves that fade out about a cutoff of 510 eV and end at 561, the one k-point (¼, ¼, ¼) and 0.01 eV of Gaussian smearing. A model of springs sketched routes for this step, with its possible partners and the sides from which they meet. PET-MAD and another learned potential followed those, and proposed 3 routes. The meta-GGA r²SCAN took a single point at each one's top, and relaxed the ends of the lowest 2, with all atoms free in a fixed lattice. It ran a climbing-image nudged elastic band of five inner images on 1 of them. That path dipped under an end, so it was run again from the dip. The values in the screened hybrid HSE06, the double range-separated hybrid HISS, r²SCAN+rVV10 and the GGA RPBE are single points on r²SCAN's structures. The periodic images of each stage's fitted dipole are removed by this study's own model of layered dielectrics. Every functional's start, top and end were solved with a search for lower electronic states. This is one step at one site of one model, and another mechanism can be lower. The energies have no vibrations, tunnelling or temperature.", "known_errors": "Against 10 measured activation energies of H₂'s reaction with dangling bonds and of the H's loss, with zero-point terms, HSE06 was 0.35 eV off on average (16% of their size). That missed our marks, but beat predicting no change between like cases. The others' mean misses were: HISS 0.36 eV (17%), r²SCAN 0.39 eV (18%). At the Si and Ge of a channel, its barriers counted from H₂ in the gas were on average 0.33 eV too low (21%), and its energies to free an H atom 0.48 eV too high (18%). Some of the measured barriers count from H₂ dissolved in the oxide, which could move that first error by 0.1 eV (6%) either way. Those are all in Si, SiGe, SiC or SiO₂, and no other material's, passivant's or step's energy was checked. In 162 cases drawn at random, a wider search from another seed found a top over 0.1 eV lower in r²SCAN for 11, by up to 1.05 eV (65% of its barrier). In 124 cases, VASP's r²SCAN barrier on the same structures differed by 0.01 eV on average (0.9%). A site alone was relaxed once from the clean stack's structure, with no search for lower forms. ", "notes": ["In r²SCAN the program warned that an end may lie above its minimum, which would make the barrier from it too low.", "In r²SCAN an atom over 5 Å away moves by over 0.4 Å between the ends, so the energies may include a change in the stack itself.", "In r²SCAN the path passes a well of at least 0.24 eV, so it is more than one step, and only one of its tops was climbed.", "In r²SCAN the path dips at least 0.23 eV under its start on that side of the top, so the barrier from that dip is higher.", "The hybrids' values are single points on r²SCAN's path.", "In r²SCAN another route's start, with the reactants placed otherwise, lies 0.15 eV under this one's, so the barrier from there is that much higher.", "In HSE06, HISS, r²SCAN, r²SCAN+rVV10 and RPBE the start has two electrons in the stack's own bands, or on atoms further from the site. Its energy then may depend on this thin cell, so no barrier or reaction energy uses it.", "In HSE06, HISS, r²SCAN, r²SCAN+rVV10 and RPBE the top has an electron in the stack's own bands, or on atoms further from the site. Its energy then may depend on this thin cell, so no barrier or reaction energy uses it."], "conventions": "The reaction energy is the end's less the start's. Each is this route's own local minimum, with the reactants or the products side by side, and their lowest form can lie well under it. Atoms keep their numbers in the clean stack, but for added ones and the site's own H, which follow those, and z runs across the layers. Each near atom is given in one periodic image, so a bond may cross the cell's edge. An IAO charge is an atom's charge in our DFT code's intrinsic atomic orbitals.", "bonds_in_r²SCAN": {"broken": ["In5–O260", "Zn53–O98", "Hf144–O195", "Hf150–O181", "H261–H262"], "formed": ["In5–O195", "In9–O218", "In27–O207", "In36–O181", "In39–H262", "Zn53–O67", "Zn53–H261", "Hf145–H261", "Hf162–H261"]}, "paths": {"r²SCAN": {"distance_along_it_angstrom": [0.0, 1.59, 3.05, 4.82, 6.17, 8.03, 10.0], "uncorrected_energy_eV": [0.0, 0.01, 0.0, -0.2, -0.23, 0.99, -0.22], "lengths_angstrom": {"In5–O195": [3.32, 3.32, 3.32, 3.32, 3.29, 3.23, 2.48], "In5–O260": [2.36, 2.36, 2.36, 2.37, 2.38, 2.48, 3.14], "In9–O218": [2.83, 2.82, 2.83, 2.83, 2.79, 2.74, 2.48], "In27–O207": [2.91, 2.87, 2.91, 2.94, 2.93, 2.48, 2.42], "In36–O181": [3.48, 3.51, 3.48, 3.45, 2.52, 2.46, 2.45], "In39–H262": [2.7, 2.96, 2.75, 2.59, 2.72, 1.95, 1.84], "Zn53–O67": [2.72, 2.78, 2.74, 2.14, 2.05, 2.06, 2.26], "Zn53–O98": [2.11, 2.07, 2.1, 2.26, 2.32, 2.58, 2.95], "Zn53–H261": [2.14, 2.04, 2.13, 2.28, 2.39, 1.82, 1.74], "Zn53–H262": [2.09, 2.38, 2.08, 2.28, 2.48, 2.4, 2.15], "Hf144–O195": [2.53, 2.53, 2.53, 2.53, 2.52, 2.56, 3.01], "Hf145–H261": [2.79, 3.36, 2.75, 2.85, 2.77, 2.74, 2.18], "Hf150–O181": [2.41, 2.38, 2.4, 2.43, 3.29, 3.36, 3.39], "Hf162–H261": [3.0, 2.27, 2.94, 2.85, 2.74, 2.36, 2.09], "H261–H262": [0.75, 0.76, 0.75, 0.75, 0.75, 0.98, 2.2]}}}, "hydrogen's_vibrations_in_r²SCAN": {"moving_atoms_with_all_others_held": ["H261", "H262"], "harmonic_modes_per_cm": {"start": [253, 462, 611, 631, 740, 4177], "top": [546, 628, 772, 859, 1061, 1112], "end": [652, 672, 958, 1066, 1380, 1516]}, "note": "The top's unstable mode needs atoms that are held here, so it isn't among these, and the top's zero-point term keeps a mode too many.", "zero_point_energy_to_add_eV": {"barrier": {"H": -0.118, "D": -0.083}, "reverse_barrier": {"H": -0.078, "D": -0.055}, "reaction_energy": {"H": -0.039, "D": -0.028}}}, "electrons_in_HSE06": {"gap of amorphous In₃GaZn₂O₈, eV": 2.26, "start": {"iao_charges": {"H261": 0.0, "H262": 0.01, "Zn53": 1.5, "Hf162": 1.55, "Hf145": 1.54}}, "top": {"iao_charges": {"H261": -0.23, "H262": -0.04, "Zn53": 1.48, "Hf162": 1.5, "Hf145": 1.55}, "hirshfeld_spins": {"In39": 0.13, "H262": 0.12, "H261": 0.09, "Zn53": 0.07}}, "end": {"iao_charges": {"H261": -0.41, "H262": -0.29, "Zn53": 1.5, "Hf162": 1.48, "Hf145": 1.53}, "localised orbitals over the valence edge of amorphous In₃GaZn₂O₈": [{"eV": 0.83, "spin": "both", "filling": 1.0, "largest_shares": {"H262": 0.34, "O102": 0.14, "O110": 0.07, "H261": 0.06}}]}}, "ends_in_r²SCAN": {"start": [{"atom": "H261", "bonds_angstrom": {"H262": 0.754}}, {"atom": "H262", "bonds_angstrom": {"H261": 0.754}}, {"atom": "Zn53", "bonds_angstrom": {"O110": 1.877, "O94": 1.915, "O99": 2.057, "O98": 2.107}, "bond_angles_degrees": [77.3, 82.9, 95.3, 100.6, 121.1, 136.5]}, {"atom": "Hf162", "bonds_angstrom": {"O106": 2.013, "O256": 2.014, "O125": 2.016, "O247": 2.072, "O219": 2.088}}, {"atom": "Hf145", "bonds_angstrom": {"O258": 2.009, "O225": 2.018, "O224": 2.043, "O184": 2.057, "O219": 2.117, "O67": 2.326}}], "end": [{"atom": "H261", "bonds_angstrom": {"Zn53": 1.741, "Hf162": 2.089, "Hf145": 2.185}, "bond_angles_degrees": [111.7, 119.5, 128.6]}, {"atom": "H262", "bonds_angstrom": {"In39": 1.837}}, {"atom": "Zn53", "bonds_angstrom": {"H261": 1.741, "O110": 1.963, "O94": 2.039, "O99": 2.142, "O67": 2.258}}, {"atom": "Hf162", "bonds_angstrom": {"O125": 2.037, "O256": 2.05, "O247": 2.055, "O106": 2.079, "H261": 2.089, "O219": 2.13}}, {"atom": "Hf145", "bonds_angstrom": {"O184": 2.044, "O258": 2.067, "O225": 2.071, "O224": 2.087, "O219": 2.177, "H261": 2.185, "O67": 2.422}}]}, "near_atoms_in_r²SCAN_angstrom": {"start": {"H262": [-0.79, -0.03, -0.44], "H261": [0.46, -0.66], "In39": [1.25, -1.56, 0.44], "Zn53": [-2.06, 1.62, -0.53], "O225": [1.86, -0.13, -1.07], "O125": [-0.53, -2.29, -0.59], "O102": [1.01, -0.08, 2.27], "O110": [-1.41, 2.05, 1.17], "In13": [0.54, 1.98, 1.89], "Hf162": [-0.94, -1.81, -2.5], "O96": [-1.8, -1.01, 2.01], "O107": [2.19, 2.06, 0.48], "O99": [-3.03, -0.16, -0.88], "O67": [0.2, 2.63, -1.65], "Hf145": [1.58, 1.06, -2.68], "Zn49": [-2.34, 0.78, 2.32], "O219": [0.18, -0.33, -3.45], "O181": [3.38, -1.11, 0.64], "Zn46": [-3.27, -1.35, 0.65], "O94": [-2.48, 2.56, -2.15], "Hf150": [3.69, -1.46, -1.72], "O224": [2.74, 2.67, -2.23], "O98": [-4.02, 2.31, -0.18], "O106": [-3.37, -3.09], "In36": [2.65, 0.41, 3.68], "O256": [-2.28, -3.3, -2.26], "O258": [3.09, -0.05, -3.39], "Hf155": [-1.07, -4.55, -1.1], "O247": [-2.2, -1.12, -3.99], "O184": [0.72, 2.26, -4.11], "Hf148": [-4.62, 0.89, -1.67], "In27": [4.46, -2.36, 1.85], "O207": [4.86, -3.12, -0.92], "O260": [-5.3, 4.89, 8.03], "In9": [5.35, -4.22, 8.99], "In5": [-4.55, 4.18, 10.16], "O218": [3.96, 4.68, 10.3], "Hf144": [2.78, 2.43, -12.75], "O195": [4.98, 3.27, 13.0]}, "top, those over 0.1 Å from the start": {"H262": [0.0, 0.0, 0.0], "H261": [-0.42, -0.84], "In39": [1.25, -1.4, 0.53], "Zn53": [-1.42, 1.77, -0.77], "O225": [2.26, -0.06, -1.05], "O125": [-0.55, -2.38, -0.53], "O102": [0.86, -0.05, 2.53], "O110": [-1.3, 2.11, 1.08], "Hf162": [-1.26, -1.47, -2.21], "O96": [-1.91, -1.0, 2.02], "O99": [-2.89, -0.48, -1.14], "O67": [0.18, 2.73, -1.64], "Zn49": [-2.36, 0.86, 2.05], "O219": [0.14, -0.35, -3.34], "O181": [3.21, -0.68, 1.38], "Hf150": [3.76, -1.38, -1.86], "O98": [-3.87, 2.26, -0.16], "O106": [0.14, -3.38, -2.95], "In36": [2.68, 0.19, 3.61], "O256": [-2.31, -3.19, -2.29], "O258": [3.05, 0.03, -3.45], "Hf155": [-1.06, -4.44, -1.14], "Hf148": [-4.42, 0.9, -1.62], "In27": [4.48, -2.32, 1.62], "O207": [4.95, -2.97, -0.73]}, "end, those over 0.1 Å from the start": {"H262": [0.06, 0.23, 0.34], "H261": [-0.42, 0.27, -1.81], "In39": [1.12, -1.26, 0.51], "Zn53": [-1.38, 1.32, -0.82], "O225": [2.23, -0.1, -1.06], "O102": [0.83, -0.05, 2.65], "O110": [-1.38, 2.11, 0.98], "Hf162": [-0.87, -1.65, -2.5], "O96": [-1.97, -0.99, 2.11], "O99": [-2.94, -0.15, -0.81], "O67": [0.15, 2.76, -1.64], "Hf145": [1.47, 1.0, -2.64], "Zn49": [-2.42, 0.87, 1.97], "O219": [0.47, -0.58, -3.76], "O181": [3.13, -0.65, 1.39], "O94": [-2.48, 2.5, -2.07], "Hf150": [3.78, -1.38, -1.86], "O98": [-4.03, 2.42, -0.13], "In36": [2.67, 0.22, 3.63], "O256": [-2.25, -3.15, -2.3], "Hf155": [-1.08, -4.41, -1.09], "O247": [-2.15, -0.96, -3.95], "O184": [0.6, 2.15, -4.09], "Hf148": [-4.45, 0.98, -1.55], "In27": [4.44, -2.28, 1.57], "O207": [4.98, -2.96, -0.69], "O260": [-5.45, 4.85, 7.81], "In9": [5.32, -4.44, 9.05], "In5": [-4.52, 3.96, 10.66], "O218": [4.04, 4.8, 10.24], "O195": [5.3, 3.36, 12.76]}}, "run_times": ["r²SCAN relaxation in our DFT code (260 atoms): 135 s on 16 vCPUs (AMD EPYC).", "r²SCAN single point with a search for lower states in our DFT code, 6 runs (259 to 261 atoms): 209 to 643 s each on 32 vCPUs (AMD EPYC, Intel Xeon).", "sketches of the reaction's routes from a model of springs, 2 runs: 4 to 6 s each on 2 vCPUs (AMD EPYC, Intel Xeon).", "searches for saddles and their ends with a learned potential, and not DFT, 2 runs (261 atoms): 41 to 139 s each on one shared H100.", "r²SCAN single point in our DFT code, 6 runs (261 atoms): 101 to 202 s each on 16 vCPUs (Intel Xeon).", "r²SCAN relaxation of a reaction's end in our DFT code, 19 runs (259 to 261 atoms): 154 to 762 s each on 16 vCPUs (AMD EPYC, Intel Xeon).", "search of the reaction's routes with the learned potential PET-MAD, 2 runs (261 atoms): 885 to 994 s each on 16 vCPUs (Intel Xeon).", "r²SCAN elastic band in our DFT code, 5 runs (261 atoms): 1,065 to 1,736 s each on 32 vCPUs (AMD EPYC, Intel Xeon).", "HSE06 single point with a search for lower states in our DFT code, 5 runs (259 to 261 atoms): 61 to 84 s each on one H200.", "HSE06 single point with a search for lower states in our DFT code (260 atoms): 63 s on one H100.", "HISS single point with a search for lower states in our DFT code, 6 runs (259 to 261 atoms): 79 to 115 s each on one H200.", "RPBE single point with a search for lower states in our DFT code, 6 runs (259 to 261 atoms): 127 to 514 s each on 32 vCPUs (AMD EPYC, Intel Xeon).", "r²SCAN+rVV10 single point with a search for lower states in our DFT code, 6 runs (259 to 261 atoms): 129 to 466 s each on 32 vCPUs (AMD EPYC, Intel Xeon).", "r²SCAN displacements of hydrogen in our DFT code, 3 runs (261 atoms): 447 to 978 s each on 16 vCPUs (AMD EPYC, Intel Xeon)."]}